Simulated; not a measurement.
{"formula": "Y6BiSb2As3", "space_group": "C2/m", "property": "band gap", "method": {"name": "HSE06, without phonons or spin–orbit coupling, but for the values that name the coupling", "program": "dft", "known_error": "In our tests HSE06 closed several narrow gaps, of up to 0.3 eV, and an optical one of 0.75 eV. A zero can also be false where the real crystal has a lower symmetry."}, "values": {"band_gap_eV": 0.0, "band_gap_with_spin_orbit_eV": 0.0}, "structure": {"cell": {"a": 18.581, "b": 4.228, "c": 8.538, "beta": 104.02}, "sites": [["Y", "4i", 0.1634, 0, 0.5924], ["Y", "4i", 0.1719, 0, 0.0747], ["Y", "4i", 0.4961, 0, 0.2632], ["Bi", "2a", 0, 0, 0], ["Sb", "4i", 0.3335, 0, 0.667], ["As", "2c", 0, 0, 0.5], ["As", "4i", 0.3335, 0, 0.1672]], "relaxed_in": "r²SCAN+rVV10", "starting_structure": "a calculated one from the Alexandria database"}, "ground_state": {"method": "r²SCAN+rVV10", "program": "dft", "energy_above_hull_meV_per_atom": 24, "band_gap_eV": 0.0, "band_gap_with_spin_orbit_eV": 0.0, "magnetic_order": "none"}, "notes_on_the_results": {"notes": ["When HSE06 is made self-consistent with spin–orbit coupling, there is still no gap."]}, "run_times": {"this_property": ["HSE06 single point with band energies (12 atoms, 80 k-points, bands at 3 k-points): 35 s on 32 vCPUs (AMD EPYC).", "r²SCAN+SOC single point with band energies (12 atoms, 96 k-points, with a search for the band edges over many further k-points): 57 s on 16 vCPUs (AMD EPYC).", "HSE06+SOC single point with band energies (12 atoms, 80 k-points, bands at 2 k-points): 9.3 min on 16 vCPUs (AMD EPYC).", "r²SCAN single point (12 atoms, 36 k-points): 9 s on 4 vCPUs (AMD EPYC).", "r²SCAN single point (12 atoms, 288 k-points): 10 s on 16 vCPUs (AMD EPYC).", "r²SCAN single point with band energies (12 atoms, 135 k-points, bands at 225 k-points): 20 s on 16 vCPUs (AMD EPYC).", "Together these used 3.2 vCPU-hours."]}}